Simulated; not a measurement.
{"formula": "Ca2[B3O4(OH)4]Cl", "space_group": "P2_1/c", "property": "orbital make-up of the electronic states", "method": {"name": "r²SCAN, with Löwdin's projections of the states", "program": "our DFT code", "known_error": "In our tests on 61 crystals, our DFT code and VASP agreed within 0.05 eV on a centre and 1 point on a share nine times in ten, but another choice of orbitals often changes a share by 10 to 60% of itself, and typically moves a centre by 0.1 eV, or by 0.3 for an early metal's d and 0.7 for a metal's p."}, "notes": ["Our DFT code projects the states on free atoms' orbitals, made orthogonal by Löwdin's method, and our own script averages over energy, so counts and shares are approximate.", "A shell's centre is the mean energy of the middle 80% of its filled states, over all its element's atoms, and its marks are the means around their 10% and 90% points. Its count includes its share of the bonds, so a formally empty shell has one too.", "What a shell has below the lowest energy that is counted, as in the 2s bands of N, O and F, is left out, so its count can be short.", "Energies are from the valence-band top, and states are counted down to −12 eV. A shell may have gaps between its marks, so its centre is a mean and needn't be a level. Weight in a distant band can pull a mark far out, and the centre too.", "The shares of the highest filled and the lowest empty state are means over any states that are degenerate with them. Those within 0.3 eV can differ, since a flatter band nearby can outweigh that state.", "The empty d shell of Ca is projected on for the shares, and not for the counts.", "The d shell of Ca is wide enough to take in part of the neighbours' states, so its weight in the filled states can be too high.", "The remaining notes are on the crystal's structure and ground state.", "The gap in r²SCAN is typically 20 to 30% too narrow, by our tests."], "caution": "Some of these results are doubtful; see the notes after them.", "structure": {"cell": {"a": 7.947, "b": 7.238, "c": 12.554, "beta": 93.71}, "sites": [["Ca", "4e", 0.0175, 0.1424, 0.2013], ["Ca", "4e", 0.4079, 0.6585, 0.7381], ["H", "4e", 0.1563, 0.2087, 0.9065], ["H", "4e", 0.2691, 0.5432, 0.5311], ["H", "4e", 0.3264, 0.2242, 0.116], ["H", "4e", 0.4507, 0.0704, 0.4184], ["B", "4e", 0.1004, 0.7272, 0.5859], ["B", "4e", 0.1701, 0.5872, 0.9285], ["B", "4e", 0.2964, 0.001, 0.6098], ["O", "4e", 0.0559, 0.1703, 0.8652], ["O", "4e", 0.0719, 0.7207, 0.9749], ["O", "4e", 0.1617, 0.5743, 0.8213], ["O", "4e", 0.1775, 0.6255, 0.1527], ["O", "4e", 0.2109, 0.5588, 0.5964], ["O", "4e", 0.2762, 0.0225, 0.4935], ["O", "4e", 0.2825, 0.1839, 0.6627], ["O", "4e", 0.4719, 0.5721, 0.1393], ["Cl", "4e", 0.3965, 0.5625, 0.3855]], "relaxed_in": "r²SCAN", "starting_structure": "a calculated one from the Materials Project"}, "values": {"filled_shells": {"H 1s": {"electrons_per_atom": 0.3, "centre_eV": -6.19, "lower_mark_eV": -8.3, "upper_mark_eV": -3.6}, "B 2p": {"electrons_per_atom": 1.1, "centre_eV": -5.07, "lower_mark_eV": -7.1, "upper_mark_eV": -2.5}, "O 2p": {"electrons_per_atom": 5.0, "centre_eV": -2.92, "lower_mark_eV": -7.0, "upper_mark_eV": -0.5}, "Cl 3p": {"electrons_per_atom": 5.7, "centre_eV": -0.96, "lower_mark_eV": -2.1, "upper_mark_eV": -0.2}}, "shares_within_0.3_eV_of_the_valence_band_top_percent": {"O 2p": 68, "Cl 3p": 28, "Ca 3d": 2, "the rest": 1}, "shares_within_0.3_eV_of_the_conduction_band_bottom_percent": {"H 1s": 23, "O 2p": 5, "Ca 3d": 3, "B 2p": 2, "the rest": 66}, "shares_of_the_highest_filled_state_percent": {"Cl 3p": 57, "O 2p": 41, "Ca 3d": 2, "the rest": 1}, "shares_of_the_lowest_empty_state_percent": {"H 1s": 22, "O 2p": 4, "Ca 3d": 3, "B 2p": 1, "the rest": 71}}, "ground_state": {"method": "r²SCAN", "program": "our DFT code", "energy_above_hull_meV_per_atom": 0, "magnetic_order": "none"}, "notes_on_the_results": {"notes": ["The rest of the states lies in shells that aren't named, such as most elements' outer s, or in no orbital, as between the atoms. At the conduction-band bottom it is so large that the named shells are a poor description. Most metals' empty p shells aren't projected on, so their neighbours' counts and shares take in part of that weight."]}, "run_times": {"this_property": ["Our DFT code, r²SCAN single point with density of states, 2 runs (72 atoms, 48 k-points, 280-point k-mesh for the density of states): 7.2 to 8.0 min each on 16 vCPUs (Intel Xeon).", "Of these, the runs added for the analysis of the shells (methods run: r²SCAN) used 2.1 vCPU-hours.", "Of these, the runs added for the analysis of the band edges (methods run: r²SCAN) used 1.9 vCPU-hours.", "A calculation may also rest on runs that weren't added for it."]}}